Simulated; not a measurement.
{"formula": "W5Ge3", "space_group": "I4/mcm", "property": "vacancy", "of": {"defect": "W vacancy", "site": ["W", "4b", 0, 0.5, 0.25], "charge": 0}, "method": {"name": "r²SCAN supercell, relaxed in a fixed cell", "program": "dft", "known_error": "In 25 pure metals the vacancy's energy was 0.3 eV from the measured one on average and up to 1.1 eV off; no alloy or metallic compound was checked, and of magnetic compounds only two oxides, whose O vacancies were 0.3 and 0.9 eV too high."}, "notes": ["It is in a supercell of 48 atoms that repeats every 9.8 Å.", "An element's sites are numbered in the order in which the structure lists them.", "The values leave out spin–orbit coupling."], "caution": "The crystal's structure or ground state is in some doubt; see the notes after the results.", "values": {"formation_energy_with_its_atom_put_in_its_element_eV": -0.49, "the_same_with_no_atom_moved_eV": 0.71, "element_as": "bcc W (space group Im-3m)", "change_of_net_moment_muB": 0.0}, "structure": {"cell": {"a": 9.822, "c": 5.012}, "sites": [["W", "4b", 0, 0.5, 0.25], ["W", "16k", 0.075, 0.2303, 0], ["Ge", "4a", 0, 0, 0.25], ["Ge", "8h", 0.1695, 0.6695, 0]], "relaxed_in": "r²SCAN", "starting_structure": "a calculated one from the Materials Project"}, "ground_state": {"method": "r²SCAN", "program": "dft", "energy_above_hull_meV_per_atom": 225, "magnetic_order": "none"}, "notes_on_the_results": {"notes": ["Of the sites that DFT relaxed, the cheapest is W1. Since its energy is below zero, the perfect crystal would give up some W to the element. The energy with no atom moved is rough, since it adds the gain by relaxing as found on the relaxation's coarser k-points.", "Relaxing moves the nearest atoms: 2 W by 0.13 Å inwards; 4 Ge by 0.25 Å inwards.", "The final run's finer k-points raised the vacancy's energy by 0.12 eV, which is included. A learned potential (PET-OMat) gave DFT its first guesses, and found no other low minimum by pushing the atoms around this vacancy. From the undistorted crystal, DFT reached the same energy. Also relaxed: W2, 0.16 eV higher (its largest move is Ge's 0.27 Å). That comparison is only on the relaxation's coarser k-points.", "The remaining notes are on the crystal's structure and ground state.", "Learned potentials relaxed some other structures of this formula and put them higher, and DFT didn't calculate them, so one may still be lower."]}, "run_times": {"this_property": ["The learned potential PET-OMat, relaxations of a supercell with a vacancy (47 atoms, 2 defect positions): 24 s on 16 vCPUs (Intel Xeon).", "r²SCAN relaxation in a fixed cell, 4 runs (3×3×3 k-mesh): from 29 s (48 atoms, 4 steps) to 72 s (47 atoms, 6 steps) on 16 vCPUs (AMD EPYC), summing to 3.2 min.", "r²SCAN single point, 9 runs: from 35 s (47 atoms, 3×3×3 k-mesh) to 86 s (47 atoms, 200 k-points) on 16 vCPUs (AMD EPYC), summing to 9.1 min.", "r²SCAN single point, 2 runs: 11 s (16 atoms, 81 k-points) and 75 s (47 atoms, 3×3×3 k-mesh) on 4 vCPUs (AMD EPYC).", "Together these used 3.5 vCPU-hours.", "Its runs, timed or not, include those on the perfect crystal, but not any shared ones behind its element's energy."]}}